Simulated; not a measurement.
{"formula": "Cs3At2Br", "space_group": "P-3m1", "property": "band gap", "method": {"name": "HSE06, without phonons or spin–orbit coupling, but for the values that name the coupling", "program": "dft", "known_error": "We have no test against measurement on compounds of At, and in our tests on ten ionic halides to which it gave 4 to 6 eV, HSE06 was 1.1 to 2.6 eV narrower than the measured band gap."}, "notes": ["The change that spin–orbit coupling makes to the gap is from HSE06 made self-consistent with it.", "The remaining notes are on the crystal's structure and ground state.", "Nearly all the compounds of At from which the hull is built are copies of like elements' compounds, so a missing competing phase is likelier than usual.", "Spin–orbit coupling, left out unless a result names it, is strong in At. In our r²SCAN tests it raised four astatides' formation energies by 0.2 eV per At atom, lowered KAtF₄'s by as much, and narrowed the astatides' gaps by up to 0.9 eV."], "values": {"band_gap_eV": 4.24, "gap_type": "direct", "valence_top_at": "Γ", "conduction_bottom_at": "Γ", "least_direct_gap_eV": 4.24, "band_gap_with_spin_orbit_eV": 3.38, "least_direct_gap_with_spin_orbit_eV": 3.38}, "structure": {"cell": {"a": 5.385, "c": 13.209}, "sites": [["Cs", "1a", 0, 0, 0], ["Cs", "2d", "1/3", "2/3", 0.3554], ["At", "2d", "1/3", "2/3", 0.8221], ["Br", "1b", 0, 0, 0.5]], "relaxed_in": "r²SCAN+rVV10", "starting_structure": "a guess, made by putting other elements into another crystal's structure, with its cell estimated from like compounds, by learned potentials and a fit to DFT's volumes"}, "ground_state": {"method": "r²SCAN+rVV10", "program": "dft", "energy_above_hull_meV_per_atom": 47, "band_gap_eV": 3.76, "band_gap_with_spin_orbit_eV": 2.96, "magnetic_order": "none"}, "run_times": {"this_property": ["HSE06 single point with band energies (6 atoms, 36 k-points, bands at 3 k-points): 31 s on 16 vCPUs (Intel Xeon).", "HSE06 single point (6 atoms, 9 k-points): 12 s on 16 vCPUs (Intel Xeon).", "HSE06+SOC single point (6 atoms, 9 k-points): 45 s on 16 vCPUs (Intel Xeon).", "Together these used 23 vCPU-minutes."]}}